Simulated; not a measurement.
{"formula": "SnO", "space_group": "P4/nmm", "property": "point defect", "of": {"defect": "interstitial Li"}, "method": {"name": "HSE06 supercell at one k-point, with the atoms relaxed from where r²SCAN+rVV10 left them after a search in PBEsol, and corrected for its size, with r²SCAN+rVV10's changes of energy in a larger supercell of 100 atoms", "program": "VASP 6.6.1, with our DFT code for the band gap and the permittivities, and pydefect 0.10.1 for the correction", "known_error": "This sort of defect wasn't checked systematically, but donors' levels deeper than 0.1 eV were 0.3 eV from measured ones on average, and anion vacancies' 0.5 eV; those tests had no larger supercell, no relaxation in the hybrid and no host whose gap r²SCAN closes."}, "notes": ["A shallow level's depth isn't the hybrid's own, since the model takes its mass and permittivity from the study in r²SCAN.", "The values leave out spin–orbit coupling."], "caution": "Some of these results are doubtful; see the notes after them.", "structure": {"origin_choice": 2, "cell": {"a": 3.794, "c": 4.767}, "sites": [["Sn", "2c", 0.25, 0.25, 0.2403], ["O", "2a", 0.75, 0.25, 0]], "relaxed_in": "r²SCAN+rVV10", "starting_structure": "a measured one from the Crystallography Open Database"}, "values": {"host_band_gap_eV": 0.31, "stable_charges": [1, 0], "transition_levels": [{"charges": "+1/0", "above_valence_band_eV": 0.3, "below_conduction_band_eV": 0.01, "kind": "shallow donor"}]}, "ground_state": {"method": "r²SCAN+rVV10", "program": "our DFT code", "energy_above_hull_meV_per_atom": 39, "magnetic_order": "none"}, "notes_on_the_results": {"notes": ["Charges from +1 to −1 were calculated, in a supercell of 48 atoms whose images lie 9.7 Å apart. There, at one mean-value k-point, away from Γ, VASP relaxed five defect structures with PBEsol, and then, with r²SCAN+rVV10, the best at each charge that the defect held. A relaxation stops, often at its first step in the second functional, once it is predicted to gain under 4 meV more in the first or 8 meV in the second, and that gain is counted. One that runs out of steps may have up to 50 meV left. The size correction (after Kumagai and Oba) uses a static permittivity of 12 to 22 by axis, from our DFT code's perturbation theory with r²SCAN. That functional gives this crystal next to no gap, so the permittivity is a rough one, from a coarse k-mesh that avoids the points of high symmetry.", "VASP then relaxed the perfect cell and two of the defect's structures in HSE06, on the same lattice but without dispersion forces. The perfect cell's atoms moved by up to 0.01 Å, which gained 0.02 eV, and the defect's structures were given the same moves beforehand. The valence-band top is the perfect cell's highest level, moved by r²SCAN's step from its k-point to the true top. The gap of 0.31 eV is HSE06's by our DFT code on r²SCAN's structure, plus the 0.04 eV by which relaxing widened it at the cell's k-point.", "With r²SCAN+rVV10, VASP also relaxed the states that are stable or nearly so in a larger supercell, of 100 atoms whose images lie 12.3 Å apart, and corrected them likewise. That changed their energies by −0.02 eV at +1. HSE06 wasn't run in that cell, and its energies at those charges are given the same changes.", "As the Fermi level rises through the gap, the defect's charge goes from +1 to 0. (+1/0) is shallow: no deeper state of its electron was found, and a hydrogen-like model with a calculated band mass of 0.28 free-electron masses binds it by roughly 0.011 eV. No negative state was found to be stable in the gap.", "Counting from the valence-band top, the study from r²SCAN+rVV10's energies, in HSE06's gap of 0.27 eV on r²SCAN's structure, has (+1/0) shallow, about 0.011 eV from the conduction-band bottom by a hydrogen-like model.", "At a charge of +1, it has 4 O at 2.15 Å and 1 Sn at 2.46 Å.", "In HSE06 some of the charge is in a band at a charge of 0, so that state is left out.", "The defect's own relaxation in HSE06 gained 0.00 eV at +1.", "These further numbers aren't settled. A state at a charge of 0 isn't counted, since some of the charge is in a band. If it is counted, then by HSE06's own states, at +1 and 0, (+1/0) lies 0.84 eV inside the conduction band. The energy of so spread an electron depends on the cell. At its one k-point, the perfect crystal's lowest empty level lies 1.22 eV above the conduction-band bottom, and the electron gains up to 0.16 eV by exchange with itself.", "With so narrow a gap in r²SCAN the bands are far from parabolic, so the band mass is rough, and so is a shallow level's depth. Only the nearest neighbours are listed, so longer bonds may be left out.", "In r²SCAN+rVV10 the crystal's bands meet or nearly do, so its step to the valence-band top is rough.", "The remaining notes are on the crystal's structure and ground state.", "Only estimates put some other structures of this formula higher, so one may still be lower. They rest partly on a stored DFT result in our DFT code's r²SCAN+rVV10, and partly on structures that a learned potential relaxed, and DFT didn't.", "The ground state's bands, in r²SCAN+rVV10, touch or overlap only slightly, and that functional can close a real gap."]}, "run_times": {"this_property": ["Our DFT code, r²SCAN single point, 2 runs (4 atoms): 3 s (150 k-points) and 3 s (588 k-points) on 4 vCPUs (AMD EPYC).", "Our DFT code, r²SCAN single point with band energies, 3 runs (4 atoms): from 3 s (320 k-points, bands at 12 k-points) to 4 s (320 k-points, bands at 175 k-points) on 4 vCPUs (AMD EPYC), summing to 10 s.", "Our DFT code, r²SCAN single point with band energies (4 atoms, 320 k-points, bands at 899 k-points): 4 s on 16 vCPUs (AMD EPYC).", "Our DFT code, HSE06 single point with band energies (4 atoms, 216 k-points, bands at 1 k-point): 10 s on 16 vCPUs (AMD EPYC).", "Our DFT code, r²SCAN DFPT permittivity and Born charges with their ground state (4 atoms, 108 k-points): 29 s on 4 vCPUs (AMD EPYC).", "Our DFT code, r²SCAN DFPT Γ-point phonons with their ground state (4 atoms, 108 k-points): 23 s on 4 vCPUs (AMD EPYC).", "pydefect, finite-size charge corrections, 7 runs: 2 s each on 4 vCPUs (AMD EPYC), summing to 14 s.", "Its runs, timed or not, include those on the perfect crystal, and the semilocal search for the defect's structures."]}}